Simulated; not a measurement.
{"film": "amorphous SiO₂ with one OH group to six Si", "gas": "O₂", "method": "Plane-wave PAW DFT in VASP 6.6.1, at Γ, in fixed periodic cells with one neutral molecule or atom of the gas. The learned potential PET-MAD-S 1.6, with D3, proposed the sites and paths, and chose the optimiser's steps. It knows no spin, so it was shown N₂ in place of O₂. The search can therefore miss places where O₂ takes an electron from the film or reacts with it. Any structure here was then relaxed on r²SCAN+rVV10's own forces, with a cutoff of 400 eV and VASP's standard PAW datasets for most non-metals. Those settings also gave the vibrations, and leave multiple bonds such as N₂'s about 1% too long. Energies are single points at those structures, with more accurate datasets and a cutoff of 600 eV, in r²SCAN+rVV10, rev-vdW-DF2, PBE0-D3(BJ) and r²SCAN. The last lacks long-range dispersion, and any of them may prefer another site or path than the first's. O₂ is held in its triplet. Energies have no zero-point or thermal term, unless they say so.", "cells": "The film is modelled by 5 periodic cells, with no surface, which were chosen from 12 for a low energy and a wide gap. Each was built from chosen groups, with no dangling bond, by Wooten, Winer and Weaire's bond switching on our own rough springs, at a chosen 2.15 g/cm³, so its chemistry is assumed, and a deposited film has more defects. The learned potential PET-MAD-S 1.6 then relaxed each, with or without a brief anneal, and kept whichever of 60 or more local disturbances lowered it, and r²SCAN+rVV10 relaxed it to zero stress. This case tried 5 of them, with their atoms relaxed again in VASP.", "check_against_measurements": "This case has no verdict of its own. r²SCAN+rVV10's medians, with zero-point energy, were compared with measurements by marks that were set beforehand. For He, Ne, H₂, O₂, Ar and N₂ in plain, melt-quenched amorphous SiO₂ they're 0.07 eV from silica glass's heats of solution on average, and five bind too strongly. That passes the mark of 0.1 eV, but is 64% of their mean size, so it shows little more than that they're small. SiO₂ of ordinary density that was built by bond switching does the same.", "known_errors": "These are in r²SCAN+rVV10, with percentages of the values' mean size. A case's cells scatter by 0.12 eV (33%) on average, as a standard deviation, so a median of five is itself rough. In cells of 22 films, nearly all of light elements, eight k-points, relaxing at the final settings, or single points in a second code (our DFT code) each moved the value by at most 0.006 eV (under 2%) on average, as did eight copies of the cell with one molecule, in the learned potential. A harder search from another seed found a site more than 0.05 eV lower in 1 of 30 cells, by 0.38 eV (57% of that one).", "film_alone": {"atoms_in_a_cell": {"Si": 36, "O": 75, "H": 6}, "density_g_per_cm3": 2.19, "median_gap_at_Γ_eV": {"r²SCAN+rVV10": 6.13, "rev-vdW-DF2": 5.36, "PBE0-D3(BJ)": 8.2, "r²SCAN": 6.26}}, "definitions": "A cell's energy of solution is that of moving one molecule or atom from the vacuum to the lowest site found in that cell, and is negative where it binds. The gas has to stay whole, with no new covalent bond, though it may bind to a metal's ion, and H₂O, NH₃, HF and H₂ to any cation. The potential relaxed it from dozens of starts in each cell, and r²SCAN+rVV10 from the lowest few of those. A real film also has rare sites that cells so small lack, which could hold the first of a gas more tightly. The gas's vibrations are harmonic, with the film held. One whose force constant is negative or under 0.05 eV/Å² is listed as soft, and is raised to that wherever it's used. The film's strain energy is that of its atoms as they stand, with the gas taken away, minus the relaxed film's. Two of the film's atoms count as bonded up to 0.33 Å beyond their covalent radii's sum, but not a metal to a metal, Si or Ge, nor two cations that only share an edge. A bond is listed as broken or made only if their distance also changes by more than 0.5 Å.", "cells_with_a_value": 5, "free_gas_in_r²SCAN+rVV10": {"bonds_Å": [1.224], "wavenumbers_per_cm": [1640]}, "median_energy_of_solution_eV": {"r²SCAN+rVV10": -0.32, "rev-vdW-DF2": -0.24, "PBE0-D3(BJ)": -0.19, "r²SCAN": -0.09}, "methods_with_dispersion_agree": {"on_the_sign": true, "spread_eV": 0.13, "as_a_percent_of_r²SCAN+rVV10's": 41}, "r²SCAN+rVV10's_median_with_the_gas's_zero-point_energy_eV": -0.29, "by_cell": {"cell 1": {"energy_above_the_free_gas_eV": {"r²SCAN+rVV10": -0.29, "rev-vdW-DF2": -0.19, "PBE0-D3(BJ)": -0.14, "r²SCAN": -0.06}, "r²SCAN+rVV10": {"zero-point_energy_above_the_free_gas's_eV": 0.03, "gas's_wavenumbers_per_cm": [70, 80, 90, 110, 120, 1630], "gas's_bonds_Å": [1.224], "nearest_contacts_Å": "O···H 2.77, O···O 2.89, O···O 2.99, O···O 3.01, O···O 3.04, O···O 3.08", "gas's_Bader_charge": -0.02, "gas's_share_of_its_free_spin": 0.99, "from_its_centre_to_the_untouched_film's_nearest_atom_Å": 2.93, "film's_largest_move_Å": "O 0.07", "film's_strain_energy_eV": 0.01, "film's_bonds_changed": "none", "gas's_atoms_from_its_centre_Å": "O -0.05 -0.14 0.59; O 0.05 0.14 -0.59", "film's_atoms_within_4_Å_of_that_centre": "O 2.77 1.02 0.30; O -2.92 0.64 -0.03; H 0.71 1.47 2.71; O 1.01 2.81 1.14; O 0.62 -2.85 1.37; O -1.60 2.68 0.87; O 0.81 -2.87 -1.26; O -2.39 -0.95 -2.12; Si -3.06 0.46 -1.64; O 0.12 1.05 3.35; Si 2.41 2.59 0.34; O 2.27 0.88 -2.64; O 0.20 2.45 -2.64; O -0.16 -1.43 -3.33; Si -2.98 1.88 1.02; O -2.35 1.69 -2.44; Si -0.35 3.67 0.96; Si 1.00 -2.45 -2.81; Si 0.79 -3.78 0.07; Si 1.80 2.41 -2.56"}}, "cell 2": {"energy_above_the_free_gas_eV": {"r²SCAN+rVV10": -0.33, "rev-vdW-DF2": -0.29, "PBE0-D3(BJ)": -0.25, "r²SCAN": -0.13}, "r²SCAN+rVV10": {"zero-point_energy_above_the_free_gas's_eV": 0.02, "gas's_wavenumbers_per_cm": [30, 40, 60, 70, 90, 1630], "gas's_bonds_Å": [1.225], "nearest_contacts_Å": "O···O 3.13, O···O 3.17, O···H 3.18, O···O 3.28, O···O 3.29, O···O 3.30", "gas's_Bader_charge": -0.01, "gas's_share_of_its_free_spin": 0.99, "from_its_centre_to_the_untouched_film's_nearest_atom_Å": 3.2, "film's_largest_move_Å": "O 0.03", "film's_strain_energy_eV": 0.0, "film's_bonds_changed": "none", "gas's_atoms_from_its_centre_Å": "O -0.38 -0.38 -0.30; O 0.38 0.38 0.30", "film's_atoms_within_4_Å_of_that_centre": "O -0.70 1.80 -2.59; O -2.06 -2.01 1.77; O -2.92 0.53 1.72; O 1.01 -0.01 -3.29; O 1.91 2.15 -2.09; H -3.24 0.31 -1.51; Si 0.83 1.59 -3.13; O 2.54 -0.88 2.45; Si -3.25 -1.00 1.36; O 3.45 -1.26 0.04; O 0.45 3.61 -0.54; O 0.88 -3.50 -0.85; O -3.57 -1.09 -0.24; O -0.13 -2.34 -2.99; O 1.71 1.60 3.05; Si -2.03 1.13 -3.25"}}, "cell 3": {"energy_above_the_free_gas_eV": {"r²SCAN+rVV10": -0.32, "rev-vdW-DF2": -0.28, "PBE0-D3(BJ)": -0.19, "r²SCAN": -0.09}, "r²SCAN+rVV10": {"zero-point_energy_above_the_free_gas's_eV": 0.02, "gas's_wavenumbers_per_cm": [50, 60, 70, 110, 120, 1630], "gas's_bonds_Å": [1.225], "nearest_contacts_Å": "O···O 2.97, O···O 3.05, O···O 3.08, O···O 3.10, O···O 3.13, O···O 3.14", "gas's_Bader_charge": -0.02, "gas's_share_of_its_free_spin": 0.99, "from_its_centre_to_the_untouched_film's_nearest_atom_Å": 3.0, "film's_largest_move_Å": "H 1.02", "film's_strain_energy_eV": 0.01, "film's_bonds_changed": "none", "gas's_atoms_from_its_centre_Å": "O 0.57 -0.21 -0.04; O -0.57 0.21 0.04", "film's_atoms_within_4_Å_of_that_centre": "O 0.42 1.73 -2.47; O 0.11 -1.26 2.79; O -1.18 1.13 2.80; O 1.66 2.21 1.88; O -1.69 0.21 -2.96; O -2.69 -1.63 -1.35; O 2.17 -1.13 -2.51; O 1.96 2.96 -0.66; Si -1.04 -0.35 3.46; O 1.20 -3.28 -1.22; Si 1.70 -1.54 2.93; O 3.67 -0.42 -0.53; O -2.43 -2.64 1.04; Si 1.86 2.40 -2.19; Si -3.02 -0.32 -2.22; O 2.29 -2.48 1.74; O 2.42 -0.11 2.92; Si 1.48 3.42 0.81; Si -0.95 1.62 -3.33; O -3.56 0.88 -1.27; Si 1.44 -2.53 -2.63; O -0.07 3.91 0.65"}}, "cell 4": {"energy_above_the_free_gas_eV": {"r²SCAN+rVV10": -0.31, "rev-vdW-DF2": -0.24, "PBE0-D3(BJ)": -0.19, "r²SCAN": -0.09}, "r²SCAN+rVV10": {"zero-point_energy_above_the_free_gas's_eV": 0.02, "gas's_wavenumbers_per_cm": [40, 50, 70, 100, 110, 1630], "gas's_bonds_Å": [1.225], "nearest_contacts_Å": "O···H 2.89, O···O 3.00, O···O 3.03, O···O 3.16, O···O 3.19, O···O 3.21", "gas's_Bader_charge": -0.02, "gas's_share_of_its_free_spin": 0.99, "from_its_centre_to_the_untouched_film's_nearest_atom_Å": 2.9, "film's_largest_move_Å": "O 0.06", "film's_strain_energy_eV": 0.01, "film's_bonds_changed": "none", "gas's_atoms_from_its_centre_Å": "O -0.49 0.27 -0.23; O 0.49 -0.27 0.23", "film's_atoms_within_4_Å_of_that_centre": "O -0.91 -2.49 -1.30; H 0.93 2.58 -1.24; O 1.66 2.66 -0.62; O 0.99 0.62 3.09; O -1.88 -2.53 1.13; O -1.22 -0.84 3.01; O 1.43 -2.07 -2.42; O -0.28 3.34 1.02; Si -0.12 -2.37 -2.71; O -1.00 3.13 -1.50; O 3.23 0.31 1.77; Si -2.14 -2.99 -0.39; O -2.70 2.50 0.50; Si 1.33 3.40 0.79; O 2.95 -2.22 0.93; Si -1.52 3.49 0.02; O -0.79 -1.18 -3.57; Si 2.41 1.31 2.74; O -1.43 1.37 -3.36; Si -0.23 0.06 3.95; O 2.13 2.69 1.98; Si -1.82 -2.30 2.72"}}, "cell 5": {"energy_above_the_free_gas_eV": {"r²SCAN+rVV10": -0.32, "rev-vdW-DF2": -0.24, "PBE0-D3(BJ)": -0.2, "r²SCAN": -0.1}, "r²SCAN+rVV10": {"zero-point_energy_above_the_free_gas's_eV": 0.02, "gas's_wavenumbers_per_cm": [30, 70, 90, 90, 100, 1630], "gas's_bonds_Å": [1.225], "nearest_contacts_Å": "O···H 2.84, O···O 3.01, O···O 3.08, O···O 3.15, O···O 3.16, O···O 3.16", "gas's_Bader_charge": -0.01, "gas's_share_of_its_free_spin": 0.99, "from_its_centre_to_the_untouched_film's_nearest_atom_Å": 3.07, "film's_largest_move_Å": "O 0.04", "film's_strain_energy_eV": 0.0, "film's_bonds_changed": "none", "gas's_atoms_from_its_centre_Å": "O -0.57 0.22 0.06; O 0.57 -0.22 -0.06", "film's_atoms_within_4_Å_of_that_centre": "O 0.45 2.57 1.64; O -0.32 1.45 -2.76; O -0.26 -1.64 2.72; O -1.67 -2.72 -0.25; O -1.93 -1.26 -2.42; O 1.32 0.35 3.10; H -2.97 0.62 1.53; O 2.23 1.30 -2.25; O 0.27 -2.67 -2.18; Si -1.31 -2.62 -1.83; O -2.73 -1.41 1.70; Si 1.11 1.01 -3.38; Si 1.21 -1.27 3.28; Si 1.27 1.94 2.92; O -3.02 1.59 1.55; O 0.92 -0.56 -3.68; O 2.72 -1.68 -2.21; Si 1.41 -1.97 -3.11; O 2.31 -2.06 2.45; Si -1.81 -1.92 2.97; Si -3.10 -2.46 0.50"}}}, "run_times": ["r²SCAN+rVV10 relaxation and vibrations of the free gas, in VASP (2 atoms): 442 s on 16 vCPUs (AMD EPYC).", "single points in r²SCAN+rVV10, then rev-vdW-DF2, then r²SCAN, then PBE0-D3(BJ), in VASP, 16 runs (2 to 119 atoms): 340 to 3,303 s each on 16 vCPUs (AMD EPYC, Intel Xeon).", "r²SCAN+rVV10 relaxation of the film alone, in VASP, 9 runs (117 atoms): 204 to 605 s each on 16 vCPUs (AMD EPYC, Intel Xeon).", "the search for sites and paths with the learned potential PET-MAD-S 1.6, 5 runs (119 atoms): 2,340 to 7,082 s each on 16 vCPUs (AMD EPYC, Intel Xeon).", "r²SCAN+rVV10 relaxation of the gas at a site, in VASP, 20 runs (119 atoms): 343 to 2,107 s each on 16 vCPUs (AMD EPYC, Intel Xeon).", "r²SCAN+rVV10 search for the saddle at a top, in VASP, 18 runs (119 atoms): 768 to 9,195 s each on 16 vCPUs (AMD EPYC, Intel Xeon).", "r²SCAN+rVV10 relaxations from both sides of the highest top, in VASP, 5 runs (119 atoms): 1,435 to 6,760 s each on 16 vCPUs (AMD EPYC, Intel Xeon).", "single points in r²SCAN+rVV10, in VASP, 10 runs (117 atoms): 235 to 327 s each on 16 vCPUs (AMD EPYC, Intel Xeon).", "r²SCAN+rVV10 vibrations of the gas in the held film, in VASP, 10 runs (119 atoms): 1,080 to 2,035 s each on 16 vCPUs (AMD EPYC, Intel Xeon)."]}